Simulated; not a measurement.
{"formula": "NaGe2N3", "space_group": "Cmc2_1", "property": "Seebeck coefficient against doping and temperature", "of": {"carriers": "holes"}, "method": {"name": "Boltzmann equation at a constant relaxation time, on HSE06's bands with spin–orbit coupling, as our own script fitted them to its levels and r²SCAN's", "program": "The DFT code and BoltzTraP2 26.3.1", "known_error": "In our only tests with gaps over 1 eV in r²SCAN, on three oxides and TiCoSb, whose gaps reach 2.2 eV, it fell short of all 14 measured coefficients, typically by a third."}, "notes": ["BoltzTraP2 interpolated the bands from 291 k-points that symmetry leaves distinct, and misses further points near the edges by about 2 meV.", "Each mass is that of one parabolic band with as many holes and the same conductivity or Seebeck coefficient.", "The values without an axis are for grains of all orientations side by side.", "While one sign of carrier conducts, the coefficient depends on how the relaxation time changes with energy, and not on its length. The second set of values has scattering in proportion to the density of states, which in doped crystals missed measurements by more, nearly always falling short, and sometimes had the wrong sign.", "Doping only moves the Fermi level in the static crystal's bands, which is crude at 10²¹ per cm³. Phonon drag and polarons are left out, and whether the crystal can be so doped or so heated isn't calculated.", "The remaining notes are on the crystal's structure and ground state.", "The gap in r²SCAN is typically 20 to 30% too narrow, by our tests."], "caution": "Some of these results are doubtful; see the notes after them.", "structure": {"cell": {"a": 9.873, "b": 5.778, "c": 5.124}, "sites": [["Na", "4a", 0, 0.1623, 0], ["Ge", "8b", 0.1681, 0.3434, 0.4676], ["N", "4a", 0, 0.243, 0.5371], ["N", "8b", 0.2091, 0.3679, 0.1125]], "relaxed_in": "r²SCAN", "starting_structure": "a calculated one from the Materials Project"}, "values": {"net_doping_per_cm3": [1e+18, 1e+19, 1e+20, 1e+21], "seebeck_coefficient_microvolt_per_K": {"300 K": [740, 542, 344, 156], "600 K": [813, 614, 416, 221], "900 K": [850, 652, 453, 256]}, "seebeck_coefficient_with_scattering_by_density_of_states_microvolt_per_K": {"300 K": [694, 496, 300, 117], "600 K": [772, 573, 375, 181], "900 K": [818, 620, 422, 226]}, "seebeck_coefficient_by_axis_microvolt_per_K": {"a": {"300 K": [726, 528, 331, 146], "600 K": [807, 609, 411, 217], "900 K": [851, 653, 454, 258]}, "b": {"300 K": [770, 572, 374, 185], "600 K": [841, 643, 445, 248], "900 K": [872, 674, 475, 276]}, "c": {"300 K": [745, 547, 349, 156], "600 K": [807, 609, 410, 213], "900 K": [838, 640, 442, 243]}}, "conductivity_over_relaxation_time_1e18_per_ohm_m_s": {"300 K": [0.013, 0.13, 1.3, 12], "600 K": [0.0098, 0.098, 0.97, 9.2], "900 K": [0.0076, 0.076, 0.76, 7.2]}, "conductivity_over_relaxation_time_by_axis_1e18_per_ohm_m_s": {"a": {"300 K": [0.017, 0.17, 1.7, 15], "600 K": [0.012, 0.12, 1.2, 11], "900 K": [0.0093, 0.093, 0.93, 8.8]}, "b": {"300 K": [0.005, 0.05, 0.5, 5.1], "600 K": [0.0049, 0.049, 0.49, 4.8], "900 K": [0.0043, 0.043, 0.43, 4.2]}, "c": {"300 K": [0.016, 0.16, 1.6, 16], "600 K": [0.012, 0.12, 1.2, 12], "900 K": [0.0093, 0.093, 0.92, 8.7]}}, "fermi_level_below_the_valence_band_top_eV": {"300 K": [-0.16, -0.1, -0.04, 0.03], "600 K": [-0.38, -0.26, -0.14, -0.01], "900 K": [-0.62, -0.44, -0.26, -0.08]}, "conductivity_mass_in_electron_masses": {"300 K": [2.2, 2.2, 2.2, 2.4], "600 K": [2.9, 2.9, 2.9, 3.1], "900 K": [3.7, 3.7, 3.7, 3.9]}, "seebeck_mass_in_electron_masses": {"300 K": [6.8, 6.8, 6.7, 6.5], "600 K": [5.9, 5.9, 5.9, 5.7], "900 K": [5.3, 5.3, 5.3, 5.1]}, "highest_power_factor_over_relaxation_time_1e10_W_per_m_K2_s": {"300 K": 29, "600 K": 45, "900 K": 47}, "doping_at_that_power_factor_per_cm3": {"300 K": 9e+20, "600 K": 1e+21, "900 K": 1e+21}, "seebeck_coefficient_at_that_power_factor_microvolt_per_K": {"300 K": 164, "600 K": 221, "900 K": 256}, "gap_of_these_bands_eV": 4.0}, "ground_state": {"method": "r²SCAN", "program": "dft", "energy_above_hull_meV_per_atom": 0, "magnetic_order": "none"}, "notes_on_the_results": {"notes": ["The bands are r²SCAN's, corrected by a fit to HSE06's own levels at 42 k-points. Near the edges the fit misses a point that is left out of it by about 5 meV, on average.", "The bands have a gap of 4.00 eV, against a gap of 3.07 eV in r²SCAN with spin–orbit coupling.", "Within 0.3 eV of their top, the valence bands have maxima at a point near k = (0.31, 0, 0.44) (2 valleys), at a point near k = (0.33, 0, 0.5) (2 valleys, 0.02 eV lower), at Γ (one valley, 0.13 eV lower) and at Γ (one valley, 0.24 eV lower). Here k is in the reciprocal axes of the conventional cell. Valleys with a barrier of under 15 meV between them count as one.", "The highest power factor is sought among the dopings of 10¹⁷ to 10²¹ per cm³ that give the coefficient the carriers' own sign, and leave the Fermi level within 0.5 eV of the gap. At 600 and 900 K it is still rising at one of those limits."]}, "run_times": {"this_property": ["r²SCAN+SOC single point with band energies, 6 runs (12 atoms, 72 k-points): from 9 s (bands at 12 k-points) to 26 s (bands at 102 k-points) on 16 vCPUs (AMD EPYC), summing to 99 s.", "Gaussian-process model of a hybrid's correction to the bands, 3 runs: 2 to 3 s each on 4 vCPUs (Intel Xeon), summing to 8 s.", "HSE06+SOC single point with band energies, 2 runs (12 atoms, 36 k-points, light settings): 63 s (bands at 12 k-points) and 75 s (bands at 18 k-points) on 16 vCPUs (AMD EPYC).", "BoltzTraP2, band interpolation and Boltzmann transport (12 atoms, 16 bands, 291 irreducible k-points): 7 s on 4 vCPUs (Intel Xeon).", "BoltzTraP2, band interpolation and search for valleys (12 atoms, 16 bands, 291 irreducible k-points): 3 s on 4 vCPUs (Intel Xeon).", "Together these used 64 vCPU-minutes."]}}